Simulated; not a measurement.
{"formula": "C9H11ClCuN6", "space_group": "Pmn2_1", "property": "refractive index and optical absorption", "method": {"name": "r²SCAN+rVV10 by independent particles, moved to HSE06's gap, without excitons, local fields, phonons or spin–orbit coupling", "program": "dft", "known_error": "We have no test on magnets, and in our tests on 54 other crystals with direct gaps over 1.2 eV, it missed the refractive index measured below the gap by 3% on average."}, "notes": ["The onsets share the error of HSE06's gap. In our tests on 44 magnetic insulators of 3d metals, HSE06 missed the measured gap, mostly an edge of absorption, by 0.7 eV on average, and was usually too wide.", "The remaining notes are on the crystal's structure and ground state.", "r²SCAN binds monovalent Cu in halides too weakly against divalent Cu and the metal, by 0.3 to 0.5 eV for each Cu atom in our tests against measurement. So it makes the real CuCl, CuBr and CuI unstable, and halides with less Cu too stable.", "Without a U, the gap in r²SCAN+rVV10 of a compound with moments on an open d shell can be several times too narrow.", "r²SCAN+rVV10 can choose the wrong magnetic order, or give one to a crystal that really has none."], "caution": "Some of these results are doubtful; see the notes after them.", "values": {"refractive_index_at_long_wavelengths": 1.69, "electronic_permittivity": 2.85, "refractive_index_at_589_nm": 1.71, "refractive_index_at_589_nm_by_polarisation": {"along a": 1.72, "along b": 1.81, "along c": 1.62}, "birefringence_at_long_wavelengths": 0.166, "birefringence_at_589_nm": 0.187, "abbe_number": 34, "onset_of_direct_absorption_at_1_per_μm_eV": 3.86, "onset_above_band_gap_eV": 0.0, "onset_of_direct_absorption_at_10_per_μm_eV": 3.86, "direct_absorption_at_589_nm_per_μm": 0, "efficiency_of_an_ideal_solar_cell_0.5_μm_thick_by_direct_absorption_percent": 0.1}, "structure": {"cell": {"a": 13.534, "b": 6.072, "c": 7.02}, "sites": [["Cu", "2a", 0, 0.1819, -0.0036], ["C", "2a", 0, 0.5679, 0.2264], ["C", "2a", 0, 0.6836, 0.9349], ["C", "2a", 0, 0.7937, 0.2285], ["C", "4b", 0.1943, 0.6948, 0.5435], ["C", "4b", 0.2079, 0.0225, 0.0961], ["C", "4b", 0.2106, 0.3614, 0.0009], ["N", "2a", 0, 0.5003, 0.0406], ["N", "2a", 0, 0.8652, 0.0432], ["N", "4b", 0.1498, 0.1838, 0.0346], ["N", "4b", 0.1977, 0.9095, 0.6039], ["H", "2a", 0, 0.4502, 0.3419], ["H", "2a", 0, 0.6846, 0.7813], ["H", "2a", 0, 0.9088, 0.3461], ["H", "4b", 0.1269, 0.6012, 0.5368], ["H", "4b", 0.1377, 1.0061, 0.6364], ["H", "4b", 0.1842, 0.8601, 0.138], ["H", "4b", 0.182, 0.5148, 0.9475], ["Cl", "2a", 0, 0.1967, 0.6348]], "relaxed_in": "r²SCAN+rVV10", "starting_structure": "a measured one from the Crystallography Open Database"}, "ground_state": {"method": "r²SCAN+rVV10", "program": "dft", "energy_above_hull_meV_per_atom": 191, "magnetic_order": "antiferromagnetic"}, "notes_on_the_results": {"notes": ["Every transition is moved up by 1.93 eV, which makes the least direct gap 3.86 eV, as in HSE06. That is also its band gap.", "The transition across r²SCAN+rVV10's least direct gap is weak: its Kane energy 2|p|²/m is 0.22 eV, as a mean over polarisations (0.00 along a, 0.67 along b and 0.00 along c). Several states lie at each end, and the Kane energy is summed over those at one end. The first transition at that point whose mean Kane energy is 1 eV or more lies 3.04 eV higher. But absorption is strong just above that gap, so the transition across the least direct gap doesn't describe the edge.", "Some polarisation reaches 1 per μm at 3.86 eV, and each has done so by 4.90 eV. But they don't all reach it at once until 6.33 eV. By axis, it is first reached at 4.90 eV along a, 3.86 eV along b and 4.18 eV along c.", "Up to 11 eV, the mean ε₂, smoothed, has peaks of 0.25 at 5.4 eV, 4.5 at 7.4 eV, 3.9 at 8.2 eV and 2.5 at 9.0 eV.", "The shift exceeds the gap that it corrects, so the strength of the absorption near the edge is uncertain. Where that absorption is strong, the index is uncertain too, even at long wavelengths. In a magnet one shift for all transitions is crude, and those within an ion's own shell, which colour many such crystals, are missing. Local fields would lower the index and the absorption most for light polarised perpendicular to its chains.", "The remaining notes are on the crystal's structure and ground state.", "Its volume ends 5% smaller than in the measured structure from which it began. The calculation leaves out thermal and zero-point expansion."]}, "run_times": {"this_property": ["HSE06 single point with band energies (112 atoms, 4 k-points, bands at 6 k-points, spin-polarised): 2.4 min on 32 vCPUs (AMD EPYC).", "r²SCAN+rVV10 single point with independent-particle optics, 2 runs (112 atoms, 32 k-points, spin-polarised): 7.4 min (1 k-point for the optics, 145 empty bands) and 89 min (275 empty bands) on 16 vCPUs (AMD EPYC).", "Together these used 27 vCPU-hours."]}}